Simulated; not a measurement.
{"formula": "GdYbV2O8", "space_group": "I-4m2", "property": "Mössbauer parameters", "of": {"nucleus": "155Gd"}, "method": {"name": "r²SCAN", "program": "dft", "known_error": "In our tests its isomer shifts missed 17 measured ones by 0.02 mm/s on average, of a range of 0.7."}, "notes": ["The parameters are for atoms at rest. Velocities are for the γ ray of 86.5 keV. The coupling is eQVzz, for the ground level's tabulated quadrupole moment Q of +1270 mb (Stone, IAEA, INDC(NDS)-0833, 2021).", "The isomer shift is against a source in SmPd₃, from the density at the nucleus by a straight line that is fitted to the measured shifts of 17 sites. Thirteen of those sites are in closely related silicides, and none is in an oxide. In our tests on three metals, Vzz was 0.4 to 1.6 times the measured one.", "Spin–orbit coupling is left out, which can move the gradients at and beside Gd and Yb. In our tests it moved some heavy elements' by next to nothing, and Bi's in Bi₂Se₃ by over half.", "The gradients are those of the magnetic state, whose order, uneven filling of the orbitals or slight distortion can give a site a gradient or an asymmetry that the structure's symmetry forbids.", "The remaining notes are on the crystal's structure and ground state.", "r²SCAN binds trivalent Yb too weakly, by about 0.6 eV for each Yb atom beyond its usual error, and divalent YbCl₂ by 0.4, in our tests against measurement. It also puts Yb's filled 4f levels too high, which narrows the gap of a compound of divalent Yb or closes it.", "Beside the open 4f shell of trivalent Ce, Eu or Yb, the gap in r²SCAN usually opens at the 4f levels, and was 4 to 8 times too narrow in our tests on five oxides.", "With spin–orbit coupling a gap in r²SCAN is usually too narrow, so it needn't be nearer the real one than the gap without.", "r²SCAN can choose the wrong magnetic order, or give one to a crystal that really has none."], "values": {"sites": {"Gd": {"isomer_shift_mm_per_s": 0.58, "quadrupole_coupling_mm_per_s": 4.0, "Vzz_1e21_V_per_m2": 9.08, "asymmetry": 0.01, "Vzz_axis": "along c"}}}, "structure": {"cell": {"a": 7.134, "c": 6.282}, "sites": [["Gd", "2a", 0, 0, 0], ["Yb", "2c", 0, 0.5, 0.25], ["V", "2b", 0, 0, 0.5], ["V", "2d", 0, 0.5, 0.75], ["O", "8i", 0.1862, 0, 0.6712], ["O", "8i", 0.3182, 0, 0.074]], "relaxed_in": "r²SCAN", "starting_structure": "a guess, made by putting other elements into another crystal's structure, and relaxing or resizing it with learned potentials"}, "ground_state": {"method": "r²SCAN", "program": "dft", "energy_above_hull_meV_per_atom": 3, "magnetic_order": "antiferromagnetic"}, "notes_on_the_results": {"notes": ["No hyperfine field is given, since in our tests at Eu and Gd its contact part was 3 to 8 times the whole measured field."]}, "run_times": {"this_property": ["r²SCAN single point with electric field gradients, 2 runs (24 atoms, 128 k-points, spin-polarised): 6.3 to 24 min each on 16 vCPUs (Intel Xeon)."]}}